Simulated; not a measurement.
{"formula": "C6H2N6O2", "space_group": "P2_1/c", "property": "orbital make-up of the electronic states", "method": {"name": "r²SCAN+rVV10, with Löwdin's projections of the states", "program": "our DFT code", "known_error": "In our tests on 61 crystals, our DFT code and VASP agreed within 0.05 eV on a centre and 1 point on a share nine times in ten, but another choice of orbitals often changes a share by 10 to 60% of itself, and typically moves a centre by 0.1 eV, or by 0.3 for an early metal's d and 0.7 for a metal's p."}, "notes": ["Our DFT code projects the states on free atoms' orbitals, made orthogonal by Löwdin's method, and our own script averages over energy, so counts and shares are approximate.", "A shell's centre is the mean energy of the middle 80% of its filled states, over all its element's atoms, and its marks are the means around their 10% and 90% points. Its count includes its share of the bonds, so a formally empty shell has one too.", "What a shell has below the lowest energy that is counted, as in the 2s bands of N, O and F, is left out, so its count can be short.", "Energies are from the valence-band top, and states are counted down to −12 eV. A shell may have gaps between its marks, so its centre is a mean and needn't be a level. Weight in a distant band can pull a mark far out, and the centre too.", "The shares of the highest filled and the lowest empty state are means over any states that are degenerate with them. Those within 0.3 eV can differ, since a flatter band nearby can outweigh that state.", "The rest of the states lies in shells that aren't named, such as most elements' outer s, or in no orbital, as between the atoms.", "The remaining notes are on the crystal's structure and ground state.", "In a crystal of molecules, the gap in r²SCAN+rVV10 was typically 35 to 45% narrower than by G₀W₀ in our tests."], "values": {"filled_shells": {"C 2p": {"electrons_per_atom": 2.3, "centre_eV": -4.84, "lower_mark_eV": -8.9, "upper_mark_eV": -0.6}, "H 1s": {"electrons_per_atom": 0.4, "centre_eV": -7.43, "lower_mark_eV": -9.7, "upper_mark_eV": -4.4}, "O 2p": {"electrons_per_atom": 4.5, "centre_eV": -2.8, "lower_mark_eV": -5.7, "upper_mark_eV": -0.1}, "N 2p": {"electrons_per_atom": 3.2, "centre_eV": -4.1, "lower_mark_eV": -9.0, "upper_mark_eV": -1.0}}, "shares_within_0.3_eV_of_the_valence_band_top_percent": {"O 2p": 67, "C 2p": 19, "N 2p": 9, "the rest": 5}, "shares_within_0.3_eV_of_the_conduction_band_bottom_percent": {"C 2p": 46, "O 2p": 32, "N 2p": 19, "the rest": 3}, "shares_of_the_highest_filled_state_percent": {"O 2p": 65, "C 2p": 22, "N 2p": 9, "the rest": 4}, "shares_of_the_lowest_empty_state_percent": {"C 2p": 46, "O 2p": 33, "N 2p": 18, "the rest": 3}}, "structure": {"cell": {"a": 6.461, "b": 5.569, "c": 9.142, "beta": 99.8}, "sites": [["C", "4e", 0.0697, 0.1832, 0.1259], ["C", "4e", 0.1331, 0.6908, 0.475], ["C", "4e", 0.1955, 0.5197, 0.587], ["H", "4e", 0.4275, 0.1411, 0.3825], ["O", "4e", 0.1289, 0.1788, 0.728], ["N", "4e", 0.2894, 0.6515, 0.9776], ["N", "4e", 0.3887, 0.5738, 0.6555], ["N", "4e", 0.4346, 0.7323, 0.086]], "relaxed_in": "r²SCAN+rVV10", "starting_structure": "a measured one from the Crystallography Open Database"}, "ground_state": {"method": "r²SCAN+rVV10", "program": "our DFT code", "energy_above_hull_meV_per_atom": 353, "magnetic_order": "none"}, "run_times": {"this_property": ["Our DFT code, r²SCAN+rVV10 single point with density of states (32 atoms, 60 k-points, 540-point k-mesh for the density of states): 37 s on 16 vCPUs (AMD EPYC)."]}}